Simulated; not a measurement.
{"formula": "CeRu2Si2", "space_group": "I4/mmm", "property": "relaxed structure and ground state", "method": {"name": "vdW-DF-cx", "program": "VASP 6.6.1", "in_general": "The crystal is relaxed with density functional theory in VASP, a plane-wave PAW code, using vdW-DF-cx, a nonlocal van der Waals functional, with spin. DFT starts from a learned potential's guess (PET-MAD or PET-OMat) where that lies near the starting structure, and from the starting structure too where the guess goes far. A few collinear magnetic orders are tried wherever a moment survives, and the relaxation keeps the starting symmetry unless such an order lowers it. All this is at 0 K, for perfectly ordered crystals, without zero-point energy, spin–orbit coupling or a Hubbard U. VASP gives the energies, forces and stresses, and our own optimiser moves the atoms and the cell, with the stress corrected for the finite cutoff."}, "notes": ["Ce's 4f electrons are in the valence. Functionals often place such levels poorly, and we haven't tested vdW-DF-cx on them."], "values": {"volume_Å3_per_atom": 16.69, "density_g_per_cm3": 7.93, "formation_energy_eV_per_atom": -0.841, "band_gap_eV": 0.0, "magnetic_order": "none"}, "structure": {"cell": {"a": 4.169, "c": 9.605}, "sites": [["Ce", "2a", 0, 0, 0], ["Ru", "4d", 0, 0.5, 0.25], ["Si", "4e", 0, 0, 0.3689]], "relaxed_in": "vdW-DF-cx", "starting_structure": "a measured one from the Crystallography Open Database", "before_relaxation": {"space_group": "I4/mmm", "cell": {"a": 4.185, "c": 9.794}, "sites": [["Ce", "2a", 0, 0, 0], ["Ru", "4d", 0, 0.5, 0.25], ["Si", "4e", 0, 0, 0.3684]]}}, "measured": ["Measured at an unlisted temperature: a = 4.185 Å and c = 9.794 Å (Lejay et al., Journal of Crystal Growth 130, 238, 1993; COD 1527725). The relaxed volume is 2.7% smaller. In the measured cell, the relaxed fractional coordinates put every atom within 0.01 Å of its measured place."], "notes_on_the_results": {"notes": ["Relaxed CeRu₂Si₂: space group I4/mmm, 5 atoms in the primitive cell, 16.69 Å³ per atom, 7.93 g/cm³", "Neighbours: Ce has 8 Ru at 3.18 Å and 8 Si at 3.21 Å [2 more Si at 3.54 Å]. Ru has 4 Si at 2.38 Å, 4 Ru at 2.95 Å and 4 Ce at 3.18 Å. Si has 4 Ru at 2.38 Å, 1 Si at 2.52 Å and 4 Ce at 3.21 Å [1 more Ce at 3.54 Å].", "Formation energy: −0.841 eV per atom, from fcc Ce (space group Fm-3m), hcp Ru (space group P6_3/mmc) and Si (space group Fd-3m).", "Magnetism: no moments.", "This is the lowest state found from seven collinear starts. On the structure relaxed from parallel spins, rougher runs with fewer k-points give the states these energies in meV per Ce: parallel (0.4 μB on Ce), −3.9; no moments, 0. With each relaxed and with the full k-points, none of them keeps its moments.", "Band gap (vdW-DF-cx): none, so it is a metal. The density of states at the Fermi level, averaged over about 0.1 eV, is 1.13 per eV per atom."]}, "run_times": {"this_calculation": ["VASP, vdW-DF-cx single point, 11 runs: from 96 s (5 atoms, 288 k-points, light settings) to 6.0 min (5 atoms, 512 k-points, spin-polarised) on 16 vCPUs, summing to 41 min.", "The learned potential PET-OMat, finite-difference Hessian to precondition DFT's relaxation, 2 runs (5 atoms): 11 to 12 s each on 4 vCPUs (AMD EPYC).", "VASP, vdW-DF-cx relaxation, 2 runs (5 atoms, 245 k-points, spin-polarised, 4 steps): 5.0 to 5.7 min each on 16 vCPUs (Intel Xeon).", "VASP, vdW-DF-cx single point with band energies (5 atoms, 512 k-points, bands at 153 k-points): 2.5 min on 16 vCPUs (AMD EPYC).", "Together these used 14 vCPU-hours."]}}